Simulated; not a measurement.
{"formula": "CoSnAs", "space_group": "P2_1/c", "property": "electric field gradients and quadrupole couplings", "method": {"name": "r²SCAN", "program": "dft", "known_error": "In our tests on 74 crystals, 83 quadrupole couplings of various elements lay typically 10% from the measured ones, and within 25% four times in five, though small ones can be far off."}, "notes": ["The gradients are for atoms at rest. Vzz is the tensor's principal value of largest size. A coupling is the size of eQVzz/h, for the isotope's tabulated quadrupole moment Q (Stone, IAEA, INDC(NDS)-0833, 2021).", "Spin–orbit coupling is left out, which can move the gradients at and beside Sn. In our tests it moved some heavy elements' by next to nothing, and Bi's in Bi₂Se₃ by over half.", "The remaining notes are on the crystal's structure and ground state.", "r²SCAN puts the magnetic metals Cr, Fe and Co too low in energy beside many of their compounds, so one that has been made can seem unstable, most of all where that element is among its competing phases. r²SCAN puts grey tin, the reference for Sn, about 0.1 eV per atom too far below white tin, the metal (against the real difference in Mehl et al., arXiv:2010.07168). So a metal's formation energy can be about 0.1 eV too high for each Sn atom, as our fit to measured intermetallics also finds, with a wide scatter. That changes its energy above the hull only where elemental Sn is a competing phase."], "caution": "Some of these results are doubtful; see the notes after them.", "structure": {"cell": {"a": 6.232, "b": 6.046, "c": 6.27, "beta": 114.78}, "sites": [["Co", "4e", 0.1979, 0.022, 0.1983], ["Sn", "4e", 0.3578, 0.6408, 0.1224], ["As", "4e", 0.1462, 0.1409, 0.8378]], "relaxed_in": "r²SCAN", "starting_structure": "a calculated one from the Alexandria database"}, "values": {"sites": {"Co": {"Vzz_1e21_V_per_m2": 1.76, "asymmetry": 0.93, "isotope": "59Co", "quadrupole_coupling_size_MHz": 17.8, "highest_NQR_line_MHz": 3.46}, "Sn": {"Vzz_1e21_V_per_m2": 17.4, "asymmetry": 0.34}, "As": {"Vzz_1e21_V_per_m2": -13.8, "asymmetry": 0.4, "Vzz_axis": "at 33° to its shortest bond (to Co)", "isotope": "75As", "quadrupole_coupling_size_MHz": 104, "highest_NQR_line_MHz": 53.1}}}, "ground_state": {"method": "r²SCAN", "program": "dft", "energy_above_hull_meV_per_atom": 66, "magnetic_order": "none"}, "notes_on_the_results": {"notes": ["By Löwdin's projections, As's p orbital along the axis of Vzz holds 1.26 electrons, and the two across it 1.13 each on average. These counts move charge from anions to cations, so they compare only between sites with like neighbours, and to about 0.03 electron. In our tests an imbalance of under 0.2 electron followed the gradient poorly.", "At Co and Sn, a coarser mesh of k-points may change the gradient by up to a quarter, or by 0.04 × 10²¹ V/m² where it is small.", "Where the asymmetry is near 1, Vzz's sign and axis say little."]}, "run_times": {"this_property": ["r²SCAN single point with electric field gradients, 2 runs (12 atoms): 22 s (432 k-points) and 34 s (864 k-points) on 16 vCPUs (AMD EPYC).", "r²SCAN single point (12 atoms, 432 k-points): 28 s on 16 vCPUs (AMD EPYC).", "Together these used 22 vCPU-minutes."]}}